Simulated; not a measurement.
{"formula": "KZnRuCl6", "space_group": "P312", "property": "magnetic ground state among collinear orders", "method": {"name": "r²SCAN+rVV10", "program": "dft", "known_error": "On insulators without a U in our tests, it told rightly whether a magnet has a net moment or is an antiferromagnet in 124 of 135, missed measured ordered moments by 0.4 μB on average, and gave an order to 9 of 22 that really have none. Its competing phases and elements may have used any of our builds. Put on one zero, their energies agreed within 0.13 meV per atom in nine of ten, but about one magnetic run in fifty ended in another state."}, "notes": ["The moments are spins alone, and a site's is that within a sphere whose radius is about 0.4 of its atom's shortest bond. That holds only a third to three quarters of a 4d or 5d ion's spin.", "Without a U, the gap in r²SCAN+rVV10 of a compound with moments on an open d shell can be several times too narrow."], "caution": "Some of these results are doubtful; see the notes after them.", "values": {"magnetic_order": "ferromagnetic", "kind_of_order_is_decided_in_this_method": false, "net_moment_μB_per_formula_unit": 1.0, "magnetisation_T": 0.051, "site_moments_μB": {"Ru": 0.72}, "list_of_orders_from_another_structure_or_filling": [{"order": "spins opposed in 2/3 of the Ru–Ru pairs at 6.22 Å and half at 6.86 Å", "energy_meV_per_magnetic_atom": -115}, {"order": "spins opposed in 2/3 of the Ru–Ru pairs at 6.22 Å and all at 6.86 Å", "energy_meV_per_magnetic_atom": -106}, {"order": "spins opposed in 2/3 of the Ru–Ru pairs at 6.22 Å and none at 6.86 Å", "energy_meV_per_magnetic_atom": -106}, {"order": "parallel spins", "energy_meV_per_magnetic_atom": 0}]}, "structure": {"cell": {"a": 6.239, "c": 6.826}, "sites": [["K", "1a", 0, 0, 0], ["Zn", "1d", "1/3", "2/3", 0.5], ["Ru", "1f", "2/3", "1/3", 0.5], ["Cl", "6l", 0.3727, 0.0103, 0.2999]], "relaxed_in": "r²SCAN+rVV10", "starting_structure": "a calculated one from the Alexandria database"}, "ground_state": {"method": "r²SCAN+rVV10", "program": "dft", "energy_above_hull_meV_per_atom": 31}, "notes_on_the_results": {"notes": ["Opposed spins lay about as low or lower in the rougher runs, and that order may not have been relaxed in the structure by which parallel spins then gained, so the kind of order isn't decided.", "By their coarse meshes of k-points, the list's energies can be several meV off.", "This is the lowest state found from eight collinear starts. The list's distances and energies, per Ru, are from rougher runs with fewer k-points, on the structure to which parallel spins first relaxed. With the two compared states relaxed and with the full k-points, the best other state lies 1.6 meV per Ru higher. The list leaves out further states, from +1.0 up. In the list, the state at 0 is a metal.", "Parallel spins gain 127 meV per Ru on leaving the crystal's symmetry, under which the electrons share a degenerate level's orbitals equally. That comes from filling some of those orbitals rather than others, together with the distortion, and mostly from the filling if the atoms hardly move.", "A distortion to a lower symmetry shifts atoms by up to 0.09 Å, which is averaged out in the structure that is given. Before that averaging, Ru has 6 Cl (2 at 2.35, 2 at 2.37 and 2 at 2.38 Å).", "The list is from before parallel spins gained 127 meV per Ru, so its differences hold much of that gain, and aren't couplings of the spins.", "The ground state leaves out spin–orbit coupling, which is strong on Ru, and can change or remove the moments, and with them the order and any gap."]}}